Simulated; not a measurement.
{"property": "migration barrier of a dopant or an impurity", "host": "TiO2", "host_structure": "rutile", "guest": "Be", "defect": "interstitial Be", "charge": 2, "unpaired_electrons": 0, "choice_of_charge": "Only this charge was tried. It needn't be the stable one at a given Fermi level.", "definition": "The highest point of the lowest path that was found on which the guest can travel without end in at least one direction, counted from the defect's lowest form (a form is a relaxed local minimum), at a fixed charge and spin. As for diffusion in equilibrium, the path needn't pass through that form, though a guest that starts there has to get out of it first. The guest may take a host atom's site while that atom stays beside it (within 3.3 Å for the lowest form, unless the path has a lower one, and about 4.5 Å on the way, or 0.3 Å more in the larger cell). It leaves out the energy to form the defect, and any trapping at others.", "method": "Plane-wave PAW DFT in our DFT code, on the host's r²SCAN lattice, with the supercell fixed and all atoms free. Forms were relaxed from many starts and joined by climbing-image elastic bands, in r²SCAN at 420 eV, in 72 sites with one mean-value k-point. The search then went on from its low forms and hops in 270 sites with one mean-value k-point. In all it took 75 relaxations and 47 bands in r²SCAN. r²SCAN's barrier is from single points on the deciding structures, at 520 eV with 2×2×2 k-points. HSE06's adds to each of those the change from r²SCAN to HSE06 in the 72-site cell, where both relaxed the forms and the bands. HSE06 had no search of its own. The barrier has no spin polarisation. Single points at 420 eV, with the searches' k-points, then tested the lowest form and the highest saddle against r²SCAN's triplet and, if that lay under 2.5 eV above, against a start with opposite spins. Warnings about magnetism can come from those. A charged cell has a uniform background, and no correction, which would nearly cancel in a barrier. There is no zero-point, thermal, spin–orbit or added dispersion term.", "known_errors": "Against measured barriers of interstitials, r²SCAN missed 13 in covalent semiconductors, mostly silicon, by 0.11 eV on average (at worst 0.75 too low); 5 of H, Li and He in TiO₂, SnO₂ and In₂O₃ by 0.42 eV on average (at worst 1.15 too low); and 10 loosely measured ones, most in nitrides, by 0.43 eV on average (at worst 1.15 too low). HSE06 did about as well. None was of a halogen or in HfO₂, ZrO₂ or Al₂O₃, and a measured barrier can include trapping or be along a harder direction. The search can miss a lower form or path. A second one, with other random starts and twice the effort, moved 3 of 97 barriers by over 0.1 eV. VASP, on the same structures, came within 0.02 eV of 18 r²SCAN barriers of closed-shell defects in hosts with a gap, on average, and 0.11 at worst.", "migration_barrier_eV": {"r2SCAN": 0.53, "HSE06": 0.53}, "r2SCAN_barrier_is_for_travel": "along [0 0 1]", "directions": {"about": "These are r²SCAN's as relaxed, and those by extent count from form A. Directions and planes are in the conventional cell, and stand for their equivalents, which together may span more dimensions than one path does. All but the lowest had a lighter search, and so are upper bounds.", "r2SCAN_barriers_by_extent_of_travel_eV": {"along [0 0 1]": 0.53, "in all three dimensions": 1.74}}, "path": {"about": "Structures and energies here are r²SCAN's as relaxed, before the final single points, and energies count from form A. A letter stands for all of a form's copies by symmetry, and a hop may be taken either way. Up to five of the lowest forms are listed, with those on the path. Other atoms than those named may lie well off their sites.", "forms": {"A": {"r2SCAN_energy_eV": 0.0, "is": "Be between the sites. Nearest to the guest are 4 O at 1.63 to 1.64 Å."}, "B": {"r2SCAN_energy_eV": 0.49, "is": "Be between the sites. Nearest to the guest are 4 O at 1.57 to 1.71 Å."}, "C": {"r2SCAN_energy_eV": 1.74, "is": "Be between the sites. Nearest to the guest are 4 O at 1.55 to 1.67 Å."}}, "hops": [{"hop": 1, "between": ["A", "A"], "largest_moves": "Be by 1.5 Å", "r2SCAN_energies_along_it_eV": [0.0, 0.49, 0.53, 0.19, 0.0], "is_the_highest": true}], "a_sequence_of_hops_that_repeats": [1], "at_the_highest_saddle": "Nearest to the guest are 3 O at 1.57 to 1.63 Å and 1 O at 1.99 Å."}, "r2SCAN_as_relaxed_by_sites_in_the_supercell_eV": {"72": 0.52, "270": 0.53, "72, for the larger cell's form and saddle": 0.52}, "structures": {"about": "The cells are the host's r²SCAN ones. The atoms are those within 4.5 Å of the guest, in Å from it, as r²SCAN relaxed them. The saddle needn't lie beside the lowest form.", "space_group": "P4_2/mnm (136)", "conventional_cell_ang": [[4.597, 0.0, 0.0], [0.0, 4.597, 0.0], [0.0, 0.0, 2.953]], "supercell_ang": [[13.791, 0.0, 0.0], [0.0, 13.791, 0.0], [0.0, 0.0, 14.767]], "lowest_form": ["Be 0.00 0.00 0.00", "O 1.24 -0.79 0.71", "O -0.79 -1.24 -0.71", "O -1.24 0.79 0.71", "O 0.79 1.24 -0.71", "Ti 0.03 -2.51 0.78", "Ti 2.51 0.03 -0.78", "Ti -2.51 -0.03 -0.78", "Ti -0.03 2.51 0.78", "O 1.44 -0.91 -2.22", "O -1.44 0.92 -2.22", "O -0.91 -1.44 2.22", "O 0.91 1.44 2.22", "Ti -0.03 2.27 -2.23", "Ti 2.27 0.04 2.23", "Ti -2.27 -0.03 2.23", "Ti 0.03 -2.27 -2.23", "O 0.90 -3.20 -0.74", "O 3.20 0.90 0.74", "O -3.20 -0.90 0.74", "O -0.90 3.21 -0.74", "O -3.20 -0.92 -2.23", "O 3.20 0.93 -2.23", "O 0.92 -3.20 2.23", "O -0.93 3.20 2.23", "O -1.41 -3.70 0.73", "O 3.70 -1.41 -0.73", "O 1.41 3.70 0.73", "O -3.70 1.41 -0.73", "O -0.88 -1.38 -3.68", "O 0.88 1.38 -3.69", "O 1.38 -0.88 3.69", "O -1.38 0.89 3.69", "Ti -0.03 -2.26 3.70", "Ti 2.26 -0.03 -3.70", "Ti -2.26 0.04 -3.70", "Ti 0.03 2.26 3.71", "O -1.41 -3.66 -2.19", "O 1.41 3.66 -2.19", "O 3.66 -1.41 2.20", "O -3.66 1.41 2.20"], "highest_saddle": ["Be 0.00 0.00 0.00", "O -1.06 -1.13 0.21", "O 1.49 0.48 0.21", "O -0.59 1.00 -1.13", "O -0.62 1.06 1.56", "O 1.08 -1.71 -1.24", "Ti 0.26 2.37 0.23", "Ti -2.27 -0.32 -1.31", "O 1.11 -1.75 1.69", "Ti 0.21 -2.80 0.22", "Ti -2.21 -0.33 1.72", "Ti 2.61 -0.34 -1.29", "O -3.01 0.57 0.21", "Ti 2.56 -0.34 1.71", "O 1.60 0.57 -2.74", "O -1.21 -1.21 -2.73", "Ti 0.20 1.89 -2.74", "O 1.12 2.91 -1.32", "O 1.12 2.91 1.75", "O 1.59 0.56 3.16", "O -1.19 -1.20 3.16", "O 3.41 -1.22 0.21", "Ti 0.15 1.86 3.12", "O -1.20 3.45 0.21", "Ti 0.22 -2.54 -2.71", "O -0.71 -3.52 -1.27", "O -0.71 -3.52 1.70", "Ti 0.23 -2.55 3.15", "O -3.49 -1.73 -1.25", "O -2.98 0.60 -2.74", "O 3.88 1.08 -1.25", "O -3.47 -1.72 1.67", "O 3.87 1.08 1.68", "O 1.61 -4.05 0.21", "O -2.97 0.60 3.15", "O -0.69 1.07 -4.21", "O -1.22 3.34 -2.72"]}, "warnings_in_any_run_including_those_set_aside": {"cutoff_below_recommended": "The cutoff of 420 eV is below the recommended 500 eV.", "neb_end_point": "The last end point has a residual force of 0.0582 eV/Å, so the barrier from this end point is underestimated.", "lost_moment": "An atom or the cell lost its initial magnetic moment.", "no_starting_moments": "The calculation may have missed a lower-energy magnetic state."}, "run_times": ["a first look at one charge, with several r²SCAN relaxations side by side, in our DFT code (73 atoms): 99 s on 16 vCPUs (AMD EPYC).", "a stretch of the search, which is many r²SCAN relaxations and elastic bands, in our DFT code, 2 runs (73 to 271 atoms): 3,608 to 5,722 s each on 16 vCPUs (AMD EPYC).", "r²SCAN single point, in our DFT code, 2 runs (73 atoms): 14 to 18 s each on 16 vCPUs (AMD EPYC).", "r²SCAN single point, at the higher cutoff and on the finer mesh, in our DFT code, 2 runs (271 atoms): 329 to 336 s each on 16 vCPUs (AMD EPYC).", "relaxations in r²SCAN and then in HSE06, in our DFT code (73 atoms): 69 s on 16 vCPUs (AMD EPYC).", "elastic bands in r²SCAN and then in HSE06, with their ends' relaxations, in our DFT code (73 atoms): 340 s on 16 vCPUs (AMD EPYC).", "HSE06 single point, in our DFT code (73 atoms): 38 s on 16 vCPUs (AMD EPYC).", "r²SCAN single points that test a closed shell against spin-polarised states, in our DFT code, 3 runs (73 to 271 atoms): 42 to 700 s each on 16 vCPUs (AMD EPYC)."]}